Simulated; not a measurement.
{"formula": "SbN2H6F5", "space_group": "Pnma", "property": "electric field gradients and quadrupole couplings", "method": {"name": "r²SCAN+rVV10", "program": "dft", "known_error": "In our tests on 74 crystals, 83 quadrupole couplings of various elements lay typically 10% from the measured ones, and within 25% four times in five, though small ones can be far off."}, "notes": ["The gradients are for atoms at rest. Vzz is the tensor's principal value of largest size. A coupling is the size of eQVzz/h, for the isotope's tabulated quadrupole moment Q (Stone, IAEA, INDC(NDS)-0833, 2021). A site's number counts its element's sites in the structure's order.", "Spin–orbit coupling is left out, which can move the gradients at and beside Sb. In our tests it moved some heavy elements' by next to nothing, and Bi's in Bi₂Se₃ by over half.", "Our tests had no ²H, and no ¹⁴N in a molecule. Where water or a CH₃, NH₃ or NH₄ group turns, a measured coupling is an average, and can be far smaller.", "The remaining notes are on the crystal's structure and ground state.", "In a crystal of molecules, the gap in r²SCAN+rVV10 was typically 35 to 45% narrower than by G₀W₀ in our tests."], "values": {"sites": {"Sb": {"Vzz_1e21_V_per_m2": -33.9, "asymmetry": 0.1, "Vzz_axis": "at 32° to its shortest bond (to F)", "isotope": "121Sb", "quadrupole_coupling_size_MHz": 446, "highest_NQR_line_MHz": 133}, "N": {"Vzz_1e21_V_per_m2": 8.52, "asymmetry": 0.14, "isotope": "14N", "quadrupole_coupling_size_MHz": 4.21, "highest_NQR_line_MHz": 3.3}, "H1": {"Vzz_1e21_V_per_m2": 2.77, "asymmetry": 0.11, "isotope": "2H", "quadrupole_coupling_size_MHz": 0.191, "highest_NQR_line_MHz": 0.149}, "H2": {"Vzz_1e21_V_per_m2": 1.93, "asymmetry": 0.12, "isotope": "2H", "quadrupole_coupling_size_MHz": 0.133, "highest_NQR_line_MHz": 0.104}, "H3": {"Vzz_1e21_V_per_m2": 2.2, "asymmetry": 0.1, "isotope": "2H", "quadrupole_coupling_size_MHz": 0.152, "highest_NQR_line_MHz": 0.118}, "F1": {"Vzz_1e21_V_per_m2": 12.8, "asymmetry": 0.13}, "F2": {"Vzz_1e21_V_per_m2": 4.64, "asymmetry": 0.7}, "F3": {"Vzz_1e21_V_per_m2": 9.41, "asymmetry": 0.26}}}, "structure": {"cell": {"a": 5.515, "b": 12.684, "c": 7.02}, "sites": [["Sb", "4c", 0.0803, 0.25, 0.0154], ["N", "8d", 0.1003, 0.0356, 0.5109], ["H", "8d", 0.0816, 0.0951, 0.4119], ["H", "8d", 0.0991, 0.0652, 0.6516], ["H", "8d", 0.2589, -0.0065, 0.4802], ["F", "4c", 0.3956, 0.25, 0.8907], ["F", "8d", 0.066, 0.0891, 0.8682], ["F", "8d", 0.2448, 0.1486, 0.2001]], "relaxed_in": "r²SCAN+rVV10", "starting_structure": "a measured one from the Crystallography Open Database"}, "ground_state": {"method": "r²SCAN+rVV10", "program": "dft", "energy_above_hull_meV_per_atom": 81, "magnetic_order": "none"}, "notes_on_the_results": {"notes": ["Among the atoms of Sb, Vzz lies along 2 different directions.", "By Löwdin's projections, Sb's p orbital along the axis of Vzz holds 0.67 electrons, and the two across it 0.43 each on average. These counts move charge from anions to cations, so they compare only between sites with like neighbours, and to about 0.03 electron. In our tests such counts followed large changes of a gradient, but not always those of about 10%."]}, "run_times": {"this_property": ["r²SCAN+rVV10 single point with electric field gradients (56 atoms, 80 k-points): 25 s on 16 vCPUs (Intel Xeon).", "r²SCAN+rVV10 single point (56 atoms, 80 k-points): 26 s on 16 vCPUs (Intel Xeon).", "Together these used 14 vCPU-minutes."]}}